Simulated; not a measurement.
{"formula": "Ni3Pb2S2", "space_group": "R-3m", "property": "band gap", "method": {"name": "HSE06, without phonons or spin–orbit coupling, but for the values that name the coupling", "program": "dft", "known_error": "In our tests HSE06 closed several narrow gaps, of up to 0.3 eV, and an optical one of 0.75 eV. A zero can also be false where the real crystal has a lower symmetry."}, "notes": ["The calculation keeps the crystal's symmetry, so it could miss a gap that needs orbitals or charges to order, or atoms to pair."], "caution": "The crystal's structure or ground state is in some doubt; see the notes after the results.", "structure": {"cell": {"a": 5.635, "c": 13.581}, "sites": [["Ni", "9d", 0.5, 0, 0.5], ["Pb", "3a", 0, 0, 0], ["Pb", "3b", 0, 0, 0.5], ["S", "6c", 0, 0, 0.2721]], "relaxed_in": "r²SCAN", "starting_structure": "a measured one from the Crystallography Open Database"}, "values": {"band_gap_eV": 0.0, "band_gap_with_spin_orbit_eV": 0.0}, "ground_state": {"method": "r²SCAN", "program": "dft", "energy_above_hull_meV_per_atom": 4, "band_gap_eV": 0.0, "band_gap_with_spin_orbit_eV": 0.0, "magnetic_order": "none"}, "notes_on_the_results": {"notes": ["When HSE06 is made self-consistent with spin–orbit coupling, there is still no gap.", "The remaining notes are on the crystal's structure and ground state.", "Learned potentials relaxed some other structures of this formula and put them higher, and DFT didn't calculate them, so one may still be lower."]}, "run_times": {"this_property": ["HSE06 single point with band energies (7 atoms, 5×5×5 k-mesh, bands at 9 k-points): 84 s on 16 vCPUs (AMD EPYC).", "HSE06 single point (7 atoms, 5×5×5 k-mesh): 23 s on 16 vCPUs (AMD EPYC).", "r²SCAN+SOC single point with band energies (7 atoms, 6×6×6 k-mesh, with a search for the band edges over many further k-points): 14 s on 16 vCPUs (AMD EPYC).", "HSE06+SOC single point with band energies (7 atoms, 5×5×5 k-mesh, bands at 4 k-points): 5.8 min on 16 vCPUs (Intel Xeon).", "Together these used 2.1 vCPU-hours."]}}